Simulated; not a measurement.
{"formula": "K4MgH6", "space_group": "P4/mnc", "property": "spin–orbit splittings at the band edges", "method": {"name": "r²SCAN with spin–orbit coupling", "program": "dft", "known_error": "In our tests on 11 semiconductors with no atom heavier than tellurium, r²SCAN's split-off energies were typically 5% under the measured ones (in Carrier and Wei, arXiv:cond-mat/0403409), while its gaps are usually too narrow, and its spin splittings have had only one test against measurement (Sakano et al., arXiv:1205.3005)."}, "notes": ["The bands, and so the gap, were made self-consistent with spin–orbit coupling, with no atom moved.", "The crystal has an inversion, which with time reversal keeps every level twofold, so no band's spins are split.", "The remaining notes are on the crystal's structure and ground state.", "The gap in r²SCAN is typically 20 to 30% too narrow, by our tests."], "structure": {"cell": {"a": 7.41, "c": 7.779}, "sites": [["K", "8g", 0.1721, 0.6721, 0.25], ["Mg", "2a", 0, 0, 0], ["H", "4e", 0, 0, 0.2491], ["H", "8h", 0.0843, 0.2697, 0]], "relaxed_in": "r²SCAN", "starting_structure": "a calculated one from the Alexandria database"}, "values": {"r²SCAN_gap_without_the_coupling_eV": 2.85, "r²SCAN_gap_with_the_coupling_eV": 2.85, "valence_top_at": "A", "conduction_bottom_at": "Γ", "valence_spin_splitting_meV": 0, "valence_spin_splitting_coefficient_α_eV_Å": 0, "conduction_spin_splitting_meV": 0, "conduction_spin_splitting_coefficient_α_eV_Å": 0}, "ground_state": {"method": "r²SCAN", "program": "dft", "energy_above_hull_meV_per_atom": 58, "magnetic_order": "none"}, "notes_on_the_results": {"notes": ["Without the coupling, neither edge is a threefold level that lies clear of the other bands, so no split-off energy is given."]}, "run_times": {"this_property": ["r²SCAN+SOC single point with band energies (22 atoms, 3×3×3 k-mesh, with a search for the band edges over many further k-points): 8 s on 16 vCPUs (Intel Xeon)."]}}